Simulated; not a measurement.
{"formula": "Ti2Mn3Ge", "space_group": "R-3m", "property": "magnetocrystalline anisotropy and orbital moments", "method": {"name": "r²SCAN with spin–orbit coupling, in the projected form, by second variation, summed by tetrahedra, without the spins' canting", "program": "dft", "known_error": "On 20 ferromagnetic metals in our tests, given their measured structures and orders, it had the measured easy direction for 16 and the anisotropy constant within a factor of two for 10, but another order can reverse its sign. r²SCAN has no unique form for spins that can tilt. On 60 random magnets with small cells, in the DFT code but with smearing, older PAW data and coarser k-meshes, the spin–orbit part in its multicollinear form, which we trust less, differed from the projected form's by a median of 21%, and had the other sign for 6."}, "notes": ["The anisotropy is for 0 K, and includes the dipolar energy. We haven't tested the orbital moments against measurements.", "The remaining notes are on the crystal's structure and ground state.", "r²SCAN can give a metal moments that are too large, or that the real one lacks, and can choose the wrong order."], "caution": "The crystal's structure or ground state is in some doubt; see the notes after the results.", "values": {"anisotropy_constant_MJ_per_m3": 0.07, "anisotropy_energy_meV_per_magnetic_atom": 0.012, "easy_axis": "[0.18 0.37 1]", "hard_axis": "[0.50 1 −0.04]", "direction_is_clear_of_the_k_point_error": true, "spin_magnetisation_T": 0.14, "orbital_moments_μB": {"spins along [0.18 0.37 1]": {"Ti": -0.011, "Mn": 0.009}, "spins along a": {"Ti": -0.013, "Mn": 0.008}}}, "structure": {"cell": {"a": 4.898, "c": 12.347}, "sites": [["Ti", "6c", 0, 0, 0.3759], ["Mn", "9d", 0.5, 0, 0.5], ["Ge", "3a", 0, 0, 0]], "relaxed_in": "r²SCAN", "starting_structure": "a calculated one from the Alexandria database"}, "ground_state": {"method": "r²SCAN", "program": "dft", "energy_above_hull_meV_per_atom": 79, "magnetic_order": "ferrimagnetic"}, "notes_on_the_results": {"notes": ["In the calculated order, spins are opposed in 2/3 of the Mn–Mn pairs at 2.45 Å. The real crystal's pattern can be another.", "Spin–orbit coupling is added to the collinear state by second variation. In r²SCAN the spin moments within atomic spheres are Ti −0.69; Mn 2.69 and −2.61 μB. The magnetic atoms are taken to be those of Mn.", "The easiest direction is [0.18 0.37 1]. Spins along a cost 0.0124 meV per magnetic atom more, and along [0.50 1 −0.04], the hardest, 0.0392. The barrier between the first two is K = 0.070 MJ/m³, to within about 0.007 from the k-points and how they are summed. The order has less symmetry than the crystal, and these directions are for one of its domains.", "In meV per magnetic atom, the energy along a less that along [0.18 0.37 1] is made of +0.0394 from spin–orbit coupling in second variation with smearing, −0.0001 from removing the smearing and −0.0269 from the dipolar fields between the atoms (without a sample's shape). Half the change in each element's spin–orbit energy is Ti +0.0033, Mn +0.0365, Ge −0.0016. That splits what two elements cause together equally between them, and would add up to the first part if second order were exact.", "Orbital moments are means over a site's atoms, projected on orthogonalised (Löwdin) atomic orbitals, in second variation, and positive where parallel to the atom's spin.", "The anisotropy field 2|K|/M would be 1.26 T and the hardness 2.12, but no field, magnetic hardness or energy product is given as a value where μ₀M is under 0.2 T.", "The dipolar part is summed over the spin density of the run without spin–orbit coupling. It leaves out each atom's field on itself, taking an atom to be all the points that lie nearest to it. With touching spheres as the atoms, it would be −0.0251 meV per magnetic atom, in place of −0.0269.", "In its projected form, r²SCAN sees the spin density only along the direction that is being tested, so a tilt of the spins away from that direction has no exchange field. Symmetry lets the spins cant when they lie along some of these directions. The projected form leaves out the energy of that canting, which can exceed the whole anisotropy, and reverse its sign.", "The finest k-mesh has 4,096 points. The directions' energies are summed on it by tetrahedra, which have no smearing but converge more slowly with the k-mesh. The density, the spin and orbital moments and the elements' shares have a Gaussian smearing of 0.1 eV. The PAW data and the cutoff, of 528 eV, are the defaults of the DFT code.", "The remaining notes are on the crystal's structure and ground state.", "Another structure of this formula, one from Alexandria in space group P6_3/mmc, lies 20 meV per atom below the crystal.", "A non-collinear magnetic order, of which none was calculated, is likely to be lower.", "In its magnetic order, a distortion strains the crystal by up to 2.7% and shifts atoms by up to 0.01 Å, which is averaged out in the structure that is given."]}, "run_times": {"this_property": ["r²SCAN single point (6 atoms, 8×8×8 k-mesh, spin-polarised): 49 s on 4 vCPUs (Intel Xeon).", "NumPy and SciPy, dipolar sum over the spin density: 6 s on 4 vCPUs (Intel Xeon).", "r²SCAN single point with force-theorem magnetic anisotropy, continued from the converged state (6 atoms, 8×8×8 k-mesh, 16×16×16 k-mesh for the non-self-consistent bands, spin-polarised): 8.2 min on 4 vCPUs (Intel Xeon).", "Together these used 37 vCPU-minutes."]}}